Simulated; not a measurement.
{"formula": "CsI", "space_group": "Pm-3m", "property": "surface energy and band edges", "of": {"face": "(1 1 0)", "termination": "CsI, with CsI at 3.21 Å beneath it as cut"}, "method": {"name": "r²SCAN+rVV10 on a slab, with HSE06 for the band edges that are marked so", "program": "dft", "known_error": "In our tests on ten faces, ionisation energies were on average 0.4 eV off in HSE06 and 0.8 in r²SCAN, and up to 1.1 and 1.7 too low (MgO), and seven faces' affinities 0.3 and 0.4 eV off on average, and up to 0.9 and 1.2; the surface energy is untested."}, "notes": ["The band edges are the crystal's own, and leave out the face's states in the gap.", "The cut breaks 13.7 Cs–I (3.93 Å) bonds per nm², for the two new faces together.", "The slab is bare and stoichiometric. A learned potential (PET-OMat) chose its cut and starting positions, from which r²SCAN+rVV10 relaxed it, with its middle held. A reconstruction may have been missed.", "The remaining notes are on the crystal's structure and ground state.", "The gap of a halide in r²SCAN+rVV10 is typically 25 to 35% too narrow, by our tests.", "With spin–orbit coupling a gap in r²SCAN+rVV10 is usually too narrow, so it needn't be nearer the real one than the gap without."], "caution": "Some of these results are doubtful; see the notes after them.", "structure": {"cell": {"a": 4.536}, "sites": [["Cs", "1a", 0, 0, 0], ["I", "1b", 0.5, 0.5, 0.5]], "relaxed_in": "r²SCAN+rVV10", "starting_structure": "a measured one from the Crystallography Open Database", "slab": {"atoms": 14, "thickness_A": 22.5, "surface_cell": {"a": 4.54, "b": 6.42, "gamma": 90.0}}}, "values": {"surface_energy_J_per_m2": 0.22, "ionisation_energy_eV": 5.45, "electron_affinity_eV": 0.93, "ionisation_energy_hse06_eV": 5.81, "electron_affinity_hse06_eV": 0.84, "gap_at_face_eV": 4.15, "filled_surface_states_above_valence_top_eV": 0.26, "empty_surface_states_below_conduction_bottom_eV": 0.11, "tensile_surface_stress_averaged_over_directions_N_per_m": 0.2, "outer_atoms_move_out_from_slab_middle_A": {"I": 0.01, "Cs": -0.06}}, "measured": ["Measured on CsI (Pm-3m): electron affinity 0.1 eV.", "Measured on CsI (Pm-3m): ionisation energy 6.4 eV (photoemission threshold).", "Measured on CsI (Pm-3m): ionisation energy 6.45 eV (photoelectric threshold)."], "ground_state": {"method": "r²SCAN+rVV10", "program": "dft", "energy_above_hull_meV_per_atom": 0, "magnetic_order": "none"}, "notes_on_the_results": {"notes": ["The lowest of the face's empty states lies only 1.04 eV under the vacuum level, and so may reach well outside the face.", "The values leave out spin–orbit coupling, which takes the crystal's gap from 4.53 to 4.28 eV, and can move both band edges.", "The remaining notes are on the crystal's structure and ground state.", "Only estimates put some other structures of this formula higher, so one may still be lower. They rest partly on stored DFT results in the DFT code's r²SCAN, shifted by a fit to the scale of the DFT code's r²SCAN+rVV10, and partly on a structure that a learned potential relaxed, and DFT didn't."]}, "run_times": {"this_property": ["The learned potential PET-OMat, first guess at the structure, which DFT may not use (2 atoms): 11 s on 4 vCPUs (Intel Xeon).", "The learned potential PET-OMat, screening and relaxations of candidate slabs, 3 runs (at most 128 atoms): from 12 s (1 face) to 37 s (8 faces) on 16 vCPUs, summing to 63 s.", "r²SCAN+rVV10 relaxation in a fixed cell, 3 runs (cell with vacuum): from 23 s (10 atoms, 12 k-points, 3 steps) to 31 s (12 atoms, 9 k-points, 4 steps) on 4 vCPUs (AMD EPYC), summing to 85 s.", "r²SCAN+rVV10 relaxation in a fixed cell, 7 runs (cell with vacuum): from 9 s (14 atoms, 12 k-points, 2 steps) to 35 s (20 atoms, 9 k-points, 4 steps) on 16 vCPUs, summing to 2.4 min.", "r²SCAN+rVV10 single point, 16 runs: from 6 s (2 atoms, 160 k-points) to 39 s (20 atoms, 16 k-points, cell with vacuum) on 4 vCPUs, summing to 5.3 min.", "r²SCAN+rVV10 single point, 3 runs (cell with vacuum): from 14 s (22 atoms, 12 k-points) to 30 s (44 atoms, 6 k-points) on 16 vCPUs (AMD EPYC), summing to 65 s.", "r²SCAN+rVV10 single point with band energies, 5 runs (cell with vacuum): from 12 s (14 atoms, 20 k-points, bands at 22 k-points) to 91 s (44 atoms, 6 k-points, bands at 17 k-points) on 16 vCPUs (AMD EPYC), summing to 2.7 min.", "r²SCAN+rVV10 single point with band energies, 2 runs (2 atoms, bands at 1 k-point): 4 s (54 k-points) and 4 s (5×5×5 k-mesh) on 4 vCPUs (Intel Xeon).", "HSE06 single point with band energies (2 atoms, 54 k-points, bands at 1 k-point): 6 s on 16 vCPUs (AMD EPYC).", "HSE06 single point, 5 runs (cell with vacuum): from 12 s (10 atoms, 6 k-points) to 40 s (32 atoms, 2 k-points) on 16 vCPUs (AMD EPYC), summing to 1.7 min.", "Together these used 2.9 vCPU-hours.", "These runs were for 5 cuts of its faces together."]}}